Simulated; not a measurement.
{"material": "amorphous SiO₂/largely crystalline HfO₂ with an oxide layer of 50% Dy and 50% Ra, at 3.6×10¹⁴ cations/cm²", "family": "thinner and thicker dipole layers between amorphous silica and largely crystalline hafnia", "design": {"dopant": "Ra", "codopant": "Dy", "share": 50, "cations": 4}, "added_cations_1e14_per_cm2": {"Dy": 1.81, "Ra": 1.81}, "method": "Learned potentials made this structure. NEP89 quenched the two films, and PET-MAD relaxed them, and then, with every mass set to 25 u, melted the middle of the stack at 5000 K, held it at 3200 K for 4.5 ps, cooled it to 1400 K in 9 ps and then to 100 K, and relaxed it. r²SCAN in our DFT code at 500 eV (PAW, Γ point, dipole correction) then relaxed it for up to 12 steps, towards 0.12 eV/Å. Atoms tagged 0 stayed where the potentials put them, and those tagged 2 moved as one body. The undoped stacks' and crystalline oxides' values were calculated beforehand in our DFT code, with the same PAW files. A threshold shift is the vacuum step of a blank, which is the same stack with a layer of HfO₂, less this stack's. The learned potential is poor for open 4f shells, so it melted Y in place of Dy, and only the DFT relaxation tells the two apart. There Dy is trivalent, with its 4f electrons held in the core, so their levels are left out of the gap. The blank's layer has as many cations as this one. What HSE06 adds to the blank is taken from a blank with eight. No cell was tested for whether bonds still join the silica to the hafnia.", "check_against_measurements": "At this dose the method failed its check. With La, Al and Y, mean shifts from the blank were 0.165 V off, where predicting no shift gives 0.166, though the three came out in the measured order. From the stack with no layer, which wasn't the check's zero, they were 0.05 V off. The measured values were interpolated or scaled from other doses, and the other elements and quantities are unchecked at this one. Measured with Dy alone, in other stacks: about −0.25 V from a 1 nm cap, of which an unknown share reached the interface (Van Elshocht et al., Journal of Vacuum Science and Technology B 27, 209, 2009). No measured shift was compared for Ra.", "limits": "There is no silicon channel, gate metal or fixed charge, and the layer was put at the interface by hand. The potentials have no explicit long-range electrostatics. PET-MAD's energies favour large dipoles more than r²SCAN's do, so it probably exaggerates differences between layers. The slab's free faces can set its gap. The melt's height is fixed by an assumed volume for each oxide, which the added thickness mostly repeats.", "note": "This is one small glass. Its step scatters from glass to glass by 0.6 to 1.2 V, depending on the layer, so only the mean of many is a prediction. A state's shares are as our DFT code divides it among the atoms, and another division would give other shares.", "caution": "Some of these results are doubtful; see the notes after them.", "zero_of_the_shifts": "The blank only adds HfO₂ to HfO₂, which should shift nothing, yet its vacuum step lies 0.21 ± 0.05 V from that of the stack with no layer, for an unknown cause. So the zero of these shifts is unsure by about that much, and those from the blank were mostly more negative than the measured ones.", "threshold_shift_of_all_cells_V": {"mean": -0.518, "standard_error": 0.079, "cells": 128, "mean_from_the_stack_with_no_layer": -0.305}, "r2SCAN": {"vacuum_step_hafnia_less_silica_eV": -1.676, "slab_gap_eV": 4.24, "highest_filled_state_shares": {"O": 0.92, "Si": 0.0, "Hf": 0.05, "Ra": 0.02, "Dy": 0.01}, "lowest_empty_state_shares": {"O": 0.4, "Si": 0.0, "Hf": 0.6, "Ra": 0.0, "Dy": 0.0}, "threshold_shift_V": 0.557, "largest_force_left_eV_per_angstrom": 0.103, "dopants": {"Dy": {"effective_coordination_number": 4.24, "oxygen_bond_angstrom": 2.229, "share_of_its_oxygens_on_Si": 0.44, "share_of_its_oxygens_on_Hf": 0.78}, "Ra": {"effective_coordination_number": 6.56, "oxygen_bond_angstrom": 2.786, "share_of_its_oxygens_on_Si": 0.18, "share_of_its_oxygens_on_Hf": 0.91}}, "Si_O_Si_bridges": 45, "oxygens_on_one_Si": 6, "O_O_bonds": 0}, "HSE06_on_that_structure": {"vacuum_step_hafnia_less_silica_eV": -1.811, "slab_gap_eV": 5.214}, "structure_from_the_learned_potentials": {"cell_angstrom": [10.5, 10.5, 28.0], "elements": "O O O O Si O O Si O O O Si O O Si O O Si O O O O O O O O O O Si O Si O Si O O Si O Si O O O O Si O Si O O Si O O Si Si Si O O Si O O O O O Si Si O Si Si O Si Si Si O O O O O O O O O O O Hf Hf O Hf Hf O O O O O O O O O O O O O Hf O Hf O Hf O O O Hf O O O O Hf O O O O O Hf O Hf O Hf Hf Hf Hf Hf Hf Hf Hf O O O Hf Hf O O Hf O O O Hf O Hf Ra O Dy O Dy O O Ra O", "tags": "101111010100111100110011010010011000100010010101010101110000000101001001112111112221212111222121222222121211122211112212112111112122122222221112111111111", "positions_angstrom": [[1.33, 1.609, 10.065], [8.316, 8.392, 5.365], [4.402, 4.691, 12.358], [0.175, 6.384, 14.536], [2.732, 1.915, 10.88], [8.082, 4.274, 11.767], [6.318, 6.711, 5.187], [2.788, 4.304, 12.439], [1.421, 1.264, 5.441], [6.16, 0.216, 10.38], [6.534, 1.057, 5.866], [5.37, 5.598, 5.878], [3.836, 9.529, 10.029], [4.173, 5.529, 9.794], [7.969, 8.41, 13.162], [10.129, 2.918, 12.39], [9.181, 1.003, 5.507], [1.27, 0.757, 8.738], [6.596, 8.259, 14.036], [8.389, 1.486, 10.917], [0.269, 9.429, 5.641], [5.67, 9.144, 5.673], [8.295, 6.968, 12.428], [3.155, 7.593, 8.486], [2.613, 5.385, 7.482], [6.38, 6.067, 10.991], [7.86, 4.992, 8.043], [8.038, 2.604, 7.223], [4.836, 5.823, 11.257], [3.978, 0.631, 5.641], [2.709, 4.539, 6.097], [8.947, 6.102, 10.052], [2.552, 8.658, 9.527], [3.137, 3.019, 6.394], [5.168, 0.045, 7.939], [8.206, 8.943, 8.266], [1.356, 9.661, 9.137], [0.126, 0.5, 6.024], [1.202, 4.577, 5.505], [2.591, 0.856, 7.811], [2.584, 3.506, 11.063], [9.595, 8.329, 7.687], [6.825, 8.054, 5.948], [4.179, 7.179, 11.968], [2.78, 1.459, 6.31], [4.026, 1.606, 9.936], [8.992, 4.563, 5.703], [7.947, 5.84, 11.317], [10.44, 6.802, 5.713], [3.824, 10.483, 15.084], [10.389, 5.257, 6.186], [2.513, 7.254, 12.072], [3.793, 6.082, 8.322], [2.847, 1.143, 12.289], [9.497, 3.577, 9.74], [7.696, 10.498, 10.815], [3.939, 5.173, 5.21], [8.042, 10.459, 7.7], [7.034, 8.044, 7.577], [0.086, 0.824, 7.636], [4.993, 6.322, 7.279], [9.786, 8.22, 6.072], [7.77, 4.099, 6.693], [8.267, 9.274, 9.854], [9.235, 4.966, 8.912], [4.797, 0.233, 9.514], [6.305, 4.276, 6.035], [5.329, 0.082, 6.316], [9.055, 2.992, 11.215], [7.97, 1.132, 6.588], [10.423, 5.112, 7.82], [1.892, 7.75, 10.7], [7.033, 3.979, 18.074], [9.901, 3.501, 19.184], [5.85, 7.08, 22.759], [1.787, 6.821, 18.397], [2.702, 1.416, 18.257], [4.705, 3.505, 19.174], [2.756, 2.384, 15.829], [7.02, 6.808, 18.393], [8.613, 1.829, 20.997], [1.893, 8.826, 22.385], [4.479, 0.077, 21.286], [5.185, 0.072, 18.914], [9.727, 3.579, 21.286], [5.726, 5.362, 18.712], [5.891, 5.323, 20.803], [7.897, 1.607, 17.829], [8.804, 3.445, 15.25], [4.274, 5.317, 17.211], [8.292, 7.075, 22.812], [3.041, 0.076, 22.81], [3.364, 5.327, 20.998], [2.804, 7.57, 15.556], [0.6, 7.078, 22.757], [2.3, 8.341, 13.227], [5.85, 3.576, 22.761], [0.643, 8.825, 20.8], [3.041, 3.576, 22.813], [1.892, 5.326, 22.385], [8.292, 0.076, 22.81], [7.145, 8.825, 22.387], [9.271, 8.667, 14.112], [1.893, 1.824, 22.386], [2.544, 9.228, 17.932], [0.641, 5.327, 20.799], [10.424, 2.061, 16.957], [3.415, 7.308, 17.432], [7.698, 9.264, 17.452], [3.364, 1.828, 20.997], [8.615, 8.826, 20.996], [8.612, 5.327, 20.995], [0.613, 8.702, 18.552], [0.992, 10.451, 14.632], [4.61, 7.152, 19.164], [4.956, 8.711, 16.914], [8.292, 3.578, 22.813], [5.891, 1.818, 20.804], [0.817, 8.221, 14.77], [0.64, 1.818, 20.801], [3.472, 3.315, 17.382], [5.046, 1.902, 17.057], [7.144, 1.825, 22.388], [6.286, 8.7, 18.554], [3.88, 0.133, 17.206], [0.454, 5.35, 18.703], [0.802, 1.888, 18.682], [8.853, 3.358, 17.211], [4.478, 3.578, 21.29], [6.214, 1.996, 18.659], [3.041, 7.076, 22.811], [5.892, 8.824, 20.803], [9.909, 7.129, 19.186], [9.729, 0.077, 21.284], [7.144, 5.326, 22.388], [3.364, 8.826, 20.996], [0.601, 3.578, 22.755], [4.479, 7.078, 21.287], [5.851, 0.078, 22.759], [0.6, 0.077, 22.757], [9.863, 5.135, 17.103], [2.395, 1.232, 14.247], [0.076, 8.53, 16.635], [9.729, 7.077, 21.284], [8.258, 6.937, 16.128], [7.792, 9.777, 12.275], [10.466, 4.258, 14.08], [2.128, 3.5, 13.67], [4.382, 8.521, 14.342], [1.99, 5.743, 12.384], [10.406, 0.054, 19.059], [8.87, 0.407, 15.575], [1.839, 3.864, 18.365]]}, "structure_after_r2SCAN": {"cell_angstrom": [10.5, 10.5, 28.0], "elements": "O O O O Si O O Si O O O Si O O Si O O Si O O O O O O O O O O Si O Si O Si O O Si O Si O O O O Si O Si O O Si O O Si Si Si O O Si O O O O O Si Si O Si Si O Si Si Si O O O O O O O O O O O Hf Hf O Hf Hf O O O O O O O O O O O O O Hf O Hf O Hf O O O Hf O O O O Hf O O O O O Hf O Hf O Hf Hf Hf Hf Hf Hf Hf Hf O O O Hf Hf O O Hf O O O Hf O Hf Ra O Dy O Dy O O Ra O", "tags": "101111010100111100110011010010011000100010010101010101110000000101001001112111112221212111222121222222121211122211112212112111112122122222221112111111111", "positions_angstrom": [[1.358, 1.584, 10.082], [8.316, 8.392, 5.365], [4.486, 4.658, 12.304], [0.332, 6.385, 14.486], [2.768, 1.919, 10.873], [8.087, 4.258, 11.747], [6.318, 6.711, 5.187], [2.866, 4.302, 12.4], [1.421, 1.264, 5.441], [6.187, 0.208, 10.396], [6.534, 1.057, 5.866], [5.37, 5.598, 5.878], [3.858, 9.535, 10.026], [4.202, 5.495, 9.764], [8.084, 8.395, 13.165], [10.2, 2.996, 12.345], [9.181, 1.003, 5.507], [1.27, 0.757, 8.738], [6.745, 8.259, 14.087], [8.421, 1.481, 10.949], [0.269, 9.429, 5.641], [5.67, 9.144, 5.673], [8.332, 6.941, 12.43], [3.154, 7.585, 8.507], [2.613, 5.385, 7.482], [6.441, 6.052, 10.92], [7.86, 4.992, 8.043], [8.038, 2.604, 7.223], [4.904, 5.796, 11.202], [3.978, 0.631, 5.641], [2.709, 4.539, 6.097], [8.994, 6.101, 10.053], [2.566, 8.669, 9.537], [3.137, 3.019, 6.394], [5.168, 0.045, 7.939], [8.206, 8.943, 8.266], [1.366, 9.655, 9.12], [0.126, 0.5, 6.024], [1.202, 4.577, 5.505], [2.591, 0.856, 7.811], [2.613, 3.513, 11.027], [9.595, 8.329, 7.687], [6.825, 8.054, 5.948], [4.283, 7.168, 11.89], [2.78, 1.459, 6.31], [4.059, 1.613, 9.922], [8.992, 4.563, 5.703], [7.99, 5.827, 11.311], [10.44, 6.802, 5.713], [3.97, 10.475, 15.119], [10.389, 5.257, 6.186], [2.637, 7.27, 12.066], [3.793, 6.082, 8.322], [2.926, 1.166, 12.288], [9.491, 3.564, 9.715], [7.728, 10.492, 10.83], [3.939, 5.173, 5.21], [8.042, 10.459, 7.7], [7.034, 8.044, 7.577], [0.086, 0.824, 7.636], [4.993, 6.322, 7.279], [9.786, 8.22, 6.072], [7.77, 4.099, 6.693], [8.282, 9.275, 9.849], [9.235, 4.966, 8.912], [4.826, 0.234, 9.521], [6.305, 4.276, 6.035], [5.329, 0.082, 6.316], [9.087, 3.0, 11.207], [7.97, 1.132, 6.588], [10.423, 5.112, 7.82], [1.929, 7.802, 10.749], [7.242, 3.915, 18.032], [10.132, 3.438, 19.184], [6.16, 7.01, 22.759], [1.996, 6.745, 18.346], [2.9, 1.354, 18.204], [4.949, 3.442, 19.178], [2.928, 2.467, 15.78], [7.223, 6.744, 18.356], [8.923, 1.759, 20.996], [2.203, 8.756, 22.385], [4.789, 0.007, 21.286], [5.393, 0.002, 18.942], [10.037, 3.509, 21.286], [5.96, 5.298, 18.702], [6.201, 5.254, 20.803], [8.118, 1.557, 17.839], [8.94, 3.426, 15.24], [4.491, 5.254, 17.206], [8.602, 7.005, 22.811], [3.35, 0.007, 22.809], [3.674, 5.257, 20.997], [2.966, 7.528, 15.574], [0.91, 7.009, 22.757], [2.492, 8.335, 13.253], [6.16, 3.506, 22.76], [0.953, 8.755, 20.8], [3.351, 3.506, 22.813], [2.202, 5.256, 22.385], [8.602, 0.006, 22.809], [7.455, 8.756, 22.386], [9.428, 8.64, 14.052], [2.203, 1.754, 22.385], [2.768, 9.145, 17.96], [0.951, 5.257, 20.799], [10.638, 2.014, 16.936], [3.634, 7.226, 17.42], [7.887, 9.226, 17.477], [3.674, 1.758, 20.996], [8.925, 8.756, 20.996], [8.922, 5.258, 20.995], [0.829, 8.635, 18.522], [1.156, 10.454, 14.616], [4.831, 7.078, 19.164], [5.151, 8.641, 16.883], [8.602, 3.508, 22.812], [6.201, 1.749, 20.803], [0.974, 8.214, 14.748], [0.95, 1.748, 20.801], [3.688, 3.259, 17.368], [5.239, 1.82, 17.054], [7.454, 1.755, 22.387], [6.498, 8.625, 18.551], [4.097, 0.048, 17.248], [0.679, 5.278, 18.689], [1.006, 1.829, 18.656], [9.071, 3.309, 17.185], [4.788, 3.508, 21.289], [6.435, 1.935, 18.639], [3.351, 7.006, 22.81], [6.202, 8.754, 20.802], [10.158, 7.057, 19.188], [10.039, 0.008, 21.284], [7.454, 5.256, 22.387], [3.674, 8.757, 20.996], [0.91, 3.509, 22.755], [4.789, 7.009, 21.286], [6.161, 0.008, 22.758], [0.91, 0.007, 22.757], [10.145, 5.047, 17.059], [2.554, 1.229, 14.265], [0.277, 8.512, 16.616], [10.039, 7.007, 21.284], [8.495, 6.881, 16.093], [7.86, 9.751, 12.274], [10.593, 4.255, 14.09], [2.217, 3.506, 13.636], [4.547, 8.524, 14.409], [2.111, 5.757, 12.354], [10.65, -0.015, 19.074], [8.994, 0.341, 15.562], [2.073, 3.794, 18.383]]}, "notes_on_the_results": {"known_limit": "Where our DFT code holds a lanthanide's 4f shell in the core, it uses pslibrary's PAW files with an added f projector. That projector was set by agreement with VASP, so a repeat in VASP isn't wholly independent. "}, "run_times": ["melt and quench of 2 cells with the learned potential PET-MAD, 64 runs (153 atoms): 2,595 to 5,361 s each on 4 vCPUs (AMD EPYC, Intel Xeon).", "r²SCAN relaxation in our DFT code, 128 runs (153 atoms): 208 to 2,687 s each on 16 vCPUs (AMD EPYC, Intel Xeon).", "HSE06 single point in our DFT code, 4 runs (153 atoms): 413 to 945 s each on 16 vCPUs (AMD EPYC, Intel Xeon)."]}